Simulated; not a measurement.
{"formula": "Zn4Si2O7(OH)2·H2O", "space_group": "Imm2", "property": "relaxed structure and ground state", "method": {"name": "MS2", "program": "VASP 6.6.1", "in_general": "The crystal is relaxed with density functional theory in VASP, a plane-wave PAW code, using MS2, a meta-GGA functional, with spin. DFT starts from a learned potential's guess (PET-MAD or PET-OMat) where that lies near the starting structure, and from the starting structure too where the guess goes far. A few collinear magnetic orders are tried wherever a moment survives, and the relaxation keeps the starting symmetry unless such an order lowers it. All this is at 0 K, for perfectly ordered crystals, without zero-point energy, spin–orbit coupling, a Hubbard U or long-range dispersion forces. VASP gives the energies, forces and stresses, and our own optimiser moves the atoms and the cell, with the stress corrected for the finite cutoff. In our tests, runs on one structure settled in states up to 0.17 eV per atom apart, and volumes were up to 8% too small."}, "notes": ["Its formula, as written here, counts as 2 formula units."], "values": {"volume_Å3_per_atom": 11.49, "density_g_per_cm3": 3.48, "formation_energy_eV_per_atom": -1.709, "band_gap_eV": 3.47, "least_direct_gap_eV": 3.66, "magnetic_order": "none"}, "structure": {"cell": {"a": 8.407, "b": 10.735, "c": 5.091}, "sites": [["Zn", "8e", 0.2033, 0.1623, 0], ["H", "4c", 0.3771, 0, 0.1719], ["H", "4c", 0.411, 0, 0.6456], ["Si", "4d", 0, 0.1464, 0.5067], ["O", "2a", 0, 0, 0.593], ["O", "2b", 0, 0.5, 0.0244], ["O", "4c", 0.3041, 0, 0.025], ["O", "4d", 0, 0.1658, 0.1907], ["O", "8e", 0.1605, 0.2057, 0.6344]], "relaxed_in": "MS2", "starting_structure": "a measured one from the Crystallography Open Database", "before_relaxation": {"space_group": "Imm2", "cell": {"a": 8.367, "b": 10.73, "c": 5.115}, "sites": [["Zn", "8e", 0.2047, 0.1613, 0], ["H", "4c", 0.374, 0, 0.1904], ["H", "4c", 0.4256, 0, 0.6432], ["Si", "4d", 0, 0.1465, 0.5076], ["O", "2a", 0, 0, 0.5912], ["O", "2b", 0, 0.5, 0.0195], ["O", "4c", 0.305, 0, 0.041], ["O", "4d", 0, 0.1669, 0.1938], ["O", "8e", 0.1602, 0.2055, 0.6362]]}}, "measured": ["Measured at an unlisted temperature: a = 8.367 Å, b = 10.730 Å and c = 5.115 Å (Zeitschrift für Kristallographie, 1977; COD 9008269). The relaxed volume is 0.1% larger. In the measured cell, the relaxed fractional coordinates put every atom but H within 0.07 Å of its measured place, and every H within 0.13 Å. A measured place of H is often rough, above all where it was found with X-rays, which hardly see H and put it too near the atom that it is bonded to."], "notes_on_the_results": {"notes": ["Relaxed Zn₄Si₂O₇(OH)₂·H₂O (its formula unit is taken as Zn₂H₂SiO₅): space group Imm2, 20 atoms in the primitive cell, 11.49 Å³ per atom, 3.48 g/cm³", "Neighbours: Zn has 4 O (1 at 1.94, 2 at 1.95 and 1 at 1.97 Å) [ZnO₄ tetrahedron, angles 106 to 112°]. H1 and H2 have 1 O at 0.97 Å, and face 1 O at 2.07 to 2.13 Å (O–H···O 154 to 171°). Si has 4 O (1 at 1.62 and 3 at 1.63 Å) [SiO₄ tetrahedron, angles 106 to 113°]. O1 has 2 Si at 1.63 Å (149° apart). O2 has 2 H at 0.97 Å (101° apart). O3 has 1 H at 0.97 Å and 2 Zn at 1.94 Å (Zn–O–Zn 128°). O4 and O5 have 1 Si at 1.62 to 1.63 Å and 2 Zn at 1.95 to 1.97 Å. The shortest Zn–Si distance is 3.04 Å, Si–Si 3.14 Å and Zn–Zn 3.26 Å.", "Formation energy: −1.709 eV per atom, from hcp Zn (space group P6_3/mmc), H₂ molecules, Si (space group Fd-3m) and O₂ molecules.", "Magnetism: no moments survive from a start with parallel spins.", "Band gap (MS2): 3.47 eV, indirect, from a point near k = (0, 0.86, 0.4) to Γ. The least direct gap is 3.66 eV, at Γ. Here k is in the reciprocal axes of the conventional cell."]}, "run_times": {"this_calculation": ["VASP, MS2 single point (20 atoms, 24 k-points, spin-polarised, light settings): 5.0 min on 4 vCPUs (Intel Xeon).", "The learned potential PET-OMat, finite-difference Hessian to precondition DFT's relaxation, 2 runs (20 atoms): 10 to 11 s each on 4 vCPUs.", "VASP, MS2 relaxation, 2 runs (20 atoms): 7.3 min (96 k-points, 3 steps) and 13 min (24 k-points, 5 steps) on 16 vCPUs (AMD EPYC).", "VASP, MS2 single point with band energies (20 atoms, 45 k-points, bands at 94 k-points): 7.9 min on 16 vCPUs (AMD EPYC).", "Together these used 7.8 vCPU-hours."]}}